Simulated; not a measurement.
{"formula": "NaCl", "space_group": "Fm-3m", "property": "band gap under pressure", "method": {"name": "r²SCAN, from cells of slightly less and more volume with the shape and atoms relaxed, at 0 K", "program": "dft", "known_error": "In our tests of r²SCAN on nine mostly stiff crystals without moments, the gap's dE/d ln V was on average 1.0 eV from the measured one and its dE/dP 7 meV per GPa, though a soft crystal's error per GPa can be many times that."}, "notes": ["The remaining notes are on the crystal's structure and ground state.", "The gap of a halide in r²SCAN is typically 25 to 35% too narrow, by our tests."], "structure": {"cell": {"a": 5.608}, "sites": [["Na", "4a", 0, 0, 0], ["Cl", "4b", 0.5, 0.5, 0.5]], "relaxed_in": "r²SCAN", "starting_structure": "a measured one from the Crystallography Open Database"}, "values": {"gap_slope_with_pressure_meV_per_GPa": 154, "gap_slope_with_log_volume_eV": -4.25, "least_direct_gap_slope_with_log_volume_eV": -4.25, "hydrostatic_bulk_modulus_GPa": 27.5}, "measured": ["The measured bulk modulus is 26.6 GPa, at 4.2 K (quoted by Doll and Stoll, arXiv:cond-mat/9707218, 1997).", "Crystals usually soften as they warm, so a modulus that is measured at room temperature tends to lie below the true one at 0 K.", "Measured: bulk modulus 24.9 GPa (halite, 298 K, adiabatic).", "Measured: bulk modulus 23.8 GPa (halite, static compression).", "Measured: bulk modulus 24 GPa (300 K)."], "ground_state": {"method": "r²SCAN", "program": "dft", "energy_above_hull_meV_per_atom": 0, "band_gap_eV": 5.97, "magnetic_order": "none"}, "notes_on_the_results": {"notes": ["With 2% less and more volume (steps of 0.02 in ln V), and the shape and atoms relaxed, the pressure changes by +0.58 and −0.52 GPa, which is a bulk modulus of 27.5 GPa.", "The r²SCAN gap changes by +86 meV when squeezed and by −84 meV when stretched, so dE/d ln V is −4.25 eV and dE/dP is 154.4 meV per GPa.", "The gap stays direct, so the least direct gap has nearly the same slope."]}, "run_times": {"this_property": ["r²SCAN relaxation in a fixed cell, 3 runs (2 atoms, 1,024 k-points, 1 step): 4 s each on 4 vCPUs (AMD EPYC), summing to 12 s.", "r²SCAN single point with band energies, 3 runs (2 atoms, 6×6×6 k-mesh, bands at 32 k-points): 4 s each on 4 vCPUs (AMD EPYC), summing to 12 s.", "Together these used 96 vCPU-seconds."]}}